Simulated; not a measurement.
{"reaction": "Al(OiPr)3 + H2O → Al(OH)(OiPr)2 + iPrOH", "what": "Exchange of OiPr in triisopropoxoaluminium with H2O, in the gas", "ligands": {"OiPr": "isopropoxo", "OH": "hydroxo"}, "about": "Each species is calculated as one uncharged molecule in vacuum, in its lowest form found, whatever its form in a real solid, liquid or vapour. Molecules are chosen to fill series, and some have never been made.", "series": ["Exchange of OiPr in M(OiPr)3 with H2O, in the gas", "Exchange of X in AlX3 with H2O, in the gas", "Exchange of OiPr in Al(OiPr)3 with a co-reactant, in the gas"], "method": {"program": "The DFT code, in Gaussian basis sets, with all electrons and scalar relativity (X2C).", "structures": "Shapes, conformers and spins were searched with the learned potential OrbMol-v2. The lowest few of each spin were then relaxed in PBE0-D3(BJ), which also gave the harmonic vibrations. That used x2c-TZVPPall on C and H, and the energies' basis on other atoms.", "energies": "Single points on those structures, each with a search for lower electronic states, in x2c-TZVPPall (quadruple zeta from K on) with added diffuse functions, and with no counterpoise correction. Open shells are unrestricted, and so is a singlet where that lowers it. Each species has the spin that is lowest in ωB97M-V, which is the main method. ωB97M(2) is a double hybrid.", "CCSD(T)": "On restricted Hartree–Fock orbitals, in x2c-TZVPPall, plus MP2's change on going to x2c-QZVPPall with added diffuse functions. Hf to Hg instead have cc-pwCVTZ-PP and cc-pwCVQZ-PP, with core potentials. The valence is correlated, with any shells just under it, and the rest is frozen. It isn't extrapolated to a complete basis.", "thermal_terms": "An ideal gas at 1 bar, of rigid rotors with PBE0-D3(BJ)'s unscaled harmonic vibrations. The entropy of modes under about 100 cm⁻¹ is damped by Grimme's formula. Only one conformer counts, so entropies and free energies of floppy molecules are rough. All the methods share these terms, and the spin–orbit shift.", "charges_and_bond_orders": "Intrinsic charges and spin populations come from the DFT code's own form of intrinsic atomic orbitals, and bond orders are Wiberg–Mayer indices in similar orbitals.", "spin_orbit_coupling": "Only degenerate radicals' first-order lowering is counted, from their PBE0 orbitals, or for a free atom from the DFT code's built-in PBE atom."}, "check_against_measurements": "This reaction counts as unchecked, as the check had too few cases like it. On 30 measured exchange enthalpies (nearly all the mean, per ligand, of replacing all of a centre's halides, methyls or hydrides with HF or water), ωB97M-V is off by a mean of 5 kJ/mol (11%), and passes the marks that were set beforehand.", "check_of_the_search": "Of 139 random reactions that were searched again, with 2.5 times the effort and other random starts, 0 of 263 species and 2 of 32 saddles came out over 4 kJ/mol lower. The largest fall in a barrier was 41 kJ/mol (13%). The reaction enthalpies moved by a mean of 0.1 kJ/mol (0.04%). That leaves out 1 whose repeat hadn't ended.", "products_less_reactants": {"enthalpy_at_298_K_kJ_per_mol": {"ωB97M-V": 2.3, "PBE0-D3(BJ)": 2.1, "r²SCAN-D4": 1.2, "ωB97M(2)": 1.6, "CCSD(T)": 2.4}, "agreement": "The 5 values leave its sign open, as at least one is within 4 kJ/mol of zero. They span 1 kJ/mol.", "its_parts_kJ_per_mol": {"ωB97M-V electronic energy": 1.8, "spin–orbit shift": 0.0, "PBE0-D3(BJ) zero-point energy": 4.5, "heating to 298 K": -4.0}, "PBE0-D3(BJ)_entropy_at_298_K_J_per_mol_K": 45, "ωB97M-V_Gibbs_energy_at_1_bar_kJ_per_mol": {"298 K": -11, "500 K": -23, "700 K": -35}, "D3(BJ)_dispersion's_part_of_PBE0's_value_kJ_per_mol": 8.0}, "barrier": {"path": "One step, in the reactant's spin, in which one molecule of the co-reactant binds to the centre, and passes a hydrogen to the leaving ligand's donor atom. No other mechanism was searched, and one may be faster. Any complex of the two reactants isn't calculated here. Where a Lewis acid meets a base such as NH3 or H2O, the barrier from their complex can be higher by 100 kJ/mol or more.", "search": "It's the lowest found in 48 tries with the learned potential OrbMol-v2, refined in PBE0-D3(BJ). Only the potential's own saddle, which lies close by, was followed downhill to both sides.", "check_against_measurements": "This kind of step is unchecked, as the check had no such case. A check on 9 measured activation energies (of β-hydride elimination from alkyls of B, Al and Ga, and of the decay of SiH4, Si2H6 and GeH4) missed its marks, as only 5 gave a saddle in PBE0. With ωB97M-V added for such saddles, 9 of the same cases give one, and ωB97M-V is off by a mean of 10 kJ/mol (6.3%), and most on Si2H6, whose saddle lies under its products. Its changes between like molecules are 83% off, and too few are clear for a verdict.", "notes": ["The saddle lies below the separate reactants, which first bind to each other.", "In enthalpy the saddle lies below the separate products, so parting those takes more than this barrier."], "from_the_separate_reactants_to_the_saddle_without_tunnelling": {"enthalpy_at_298_K_kJ_per_mol": {"ωB97M-V": -60.4, "PBE0-D3(BJ)": -67.1, "r²SCAN-D4": -72.2, "ωB97M(2)": -56.1, "CCSD(T)": -57.8}, "agreement": "The 5 values agree on its sign. They span 16 kJ/mol, or 27% of ωB97M-V's.", "its_parts_kJ_per_mol": {"ωB97M-V electronic energy": -55.1, "spin–orbit shift": 0.0, "PBE0-D3(BJ) zero-point energy": 0.7, "heating to 298 K": -6.1}, "PBE0-D3(BJ)_entropy_at_298_K_J_per_mol_K": -150, "ωB97M-V_Gibbs_energy_at_1_bar_kJ_per_mol": {"298 K": -16, "500 K": 15, "700 K": 45}, "D3(BJ)_dispersion's_part_of_PBE0's_value_kJ_per_mol": -12.7}, "saddle_in_PBE0-D3(BJ)": {"imaginary_wavenumber_cm⁻¹": 1042, "breaking": [{"bond": "O–H", "length_Å": 1.209, "order": 0.42}, {"bond": "Al–O", "length_Å": 1.834, "order": 0.48}], "forming": [{"bond": "O–H", "length_Å": 1.237, "order": 0.39}, {"bond": "Al–O", "length_Å": 1.867, "order": 0.44}], "moving_hydrogen's_intrinsic_charge_e": 0.39, "centre's_intrinsic_charge_e": 1.38, "atoms_Å": "Al 0.000 0.000 0.000; C 2.028 -2.658 -1.181; C 0.891 -2.049 -1.977; C 1.373 -1.003 -2.958; O -0.069 -1.460 -1.108; H 2.750 -3.133 -1.847; H 2.539 -1.883 -0.605; H 1.657 -3.420 -0.492; H 0.369 -2.840 -2.526; H 1.903 -0.206 -2.430; H 2.059 -1.445 -3.683; H 0.534 -0.564 -3.500; C 2.351 2.418 -0.561; C 2.238 1.607 0.718; C 1.538 2.391 1.814; O 1.586 0.386 0.480; H 1.354 2.675 -0.929; H 2.870 1.846 -1.331; H 2.905 3.344 -0.392; H 3.252 1.362 1.062; H 0.527 2.660 1.495; H 1.468 1.792 2.725; H 2.080 3.309 2.050; C -2.148 1.382 -2.474; C -2.303 1.418 -0.964; C -3.290 0.371 -0.480; O -1.056 1.275 -0.343; H -3.098 1.587 -2.974; H -1.800 0.396 -2.791; H -1.419 2.127 -2.798; H -2.687 2.408 -0.682; H -4.281 0.541 -0.908; H -3.374 0.396 0.607; H -2.960 -0.629 -0.776; O -0.652 -1.378 1.078; H -0.362 -1.881 0.017; H -0.102 -1.658 1.810"}}, "rates": {"method": "Transition-state theory for this one path, with no tunnelling or recrossing, for a free precursor molecule in 100 Pa of the co-reactant. It's capped where the step or its reverse would outrun the collisions of hard spheres 5 Å across. Where the two bind by over about 90 kJ/mol, most of the precursor can be held as their complex, and reacts more slowly than this. It's the forward rate alone, in the high-pressure limit, so a small molecule at a reactor's pressure can be far slower, and a surface far faster. The rates aren't checked against measurements, and an error of 10 kJ/mol changes one 8-fold at 300 °C. The methods share their entropies, whose error can be tenfold too, and isn't in the spread.", "200 °C": "In every method it's at the cap that the reactants' meeting sets, 10^7.0 per s, so the energies don't limit it.", "300 °C": "In every method it's at the cap that the reactants' meeting sets, 10^6.9 per s, so the energies don't limit it.", "400 °C": {"log10_of_the_rate_per_s": {"ωB97M-V": 6.9, "PBE0-D3(BJ)": 6.9, "r²SCAN-D4": 6.9, "ωB97M(2)": 6.6, "CCSD(T)": 6.8}, "spread_across_methods_in_powers_of_ten": 0.3, "at the cap that the reactants' meeting sets": ["ωB97M-V", "PBE0-D3(BJ)", "r²SCAN-D4"]}}, "species": [{"species": "Al(OiPr)3", "name": "triisopropoxoaluminium", "formula": "C9H21AlO3", "spin": "singlet", "starts_relaxed": {"by the learned potential": 52, "by DFT, until clearly higher": 2}, "in_PBE0-D3(BJ)": {"bonds_to_the_centre": [{"ligand": "OiPr", "count": 3, "distances_Å": {"Al–O": 1.684}, "bond_order": 0.8, "relaxed_force_constant_N_per_m": 405, "ligand's_intrinsic_charge_e": -0.47}], "angles_degrees": {"O–Al–O": [120]}, "centre's_charge_e": {"intrinsic": 1.41, "Bader": 2.52}, "dipole_moment_D": 0.01, "highest_filled_level_eV": -7.8, "orbital_gap_eV": 7.45, "zero_point_energy_kJ_per_mol": 777.9, "entropy_at_298_K_J_per_mol_K": 552, "strongest_harmonic_infrared_bands_[cm⁻¹,km/mol]": [[1054, 268], [1210, 862], [3016, 128], [3121, 163], [3128, 150]], "atoms_Å": "Al 0.000 0.000 0.000; C 1.163 -3.183 -0.025; C 0.601 -2.482 -1.246; C 1.699 -1.982 -2.166; O -0.249 -1.423 -0.865; H 1.763 -4.049 -0.311; H 1.800 -2.498 0.543; H 0.355 -3.527 0.623; H -0.022 -3.193 -1.802; H 2.344 -1.278 -1.632; H 2.317 -2.808 -2.523; H 1.270 -1.475 -3.032; C 1.911 2.748 0.553; C 2.046 1.453 1.333; C 1.374 1.539 2.690; O 1.533 0.370 0.591; H 0.855 2.984 0.397; H 2.397 2.658 -0.420; H 2.372 3.579 1.090; H 3.113 1.246 1.484; H 0.309 1.756 2.568; H 1.479 0.595 3.227; H 1.817 2.331 3.298; C -2.811 1.042 -1.588; C -2.649 1.025 -0.079; C -3.339 -0.171 0.549; O -1.284 1.054 0.275; H -3.865 1.093 -1.868; H -2.385 0.133 -2.022; H -2.300 1.907 -2.015; H -3.093 1.940 0.330; H -4.411 -0.160 0.339; H -3.202 -0.165 1.632; H -2.921 -1.099 0.148"}}, {"species": "H2O", "name": "water", "formula": "H2O", "smiles": "O", "spin": "singlet"}, {"species": "Al(OH)(OiPr)2", "name": "hydroxodiisopropoxoaluminium", "formula": "C6H15AlO3", "spin": "singlet", "starts_relaxed": {"by the learned potential": 56, "by DFT, until clearly higher": 3}, "in_PBE0-D3(BJ)": {"bonds_to_the_centre": [{"ligand": "OH", "count": 1, "distances_Å": {"Al–O": 1.693}, "bond_order": 0.8, "relaxed_force_constant_N_per_m": 407, "ligand's_intrinsic_charge_e": -0.5}, {"ligand": "OiPr", "count": 2, "distances_Å": {"Al–O": 1.681}, "bond_order": 0.8, "relaxed_force_constant_N_per_m": 413, "ligand's_intrinsic_charge_e": -0.47}], "angles_degrees": {"O–Al–O": [120, 121]}, "centre's_charge_e": {"intrinsic": 1.45, "Bader": 2.52}, "dipole_moment_D": 0.35, "highest_filled_level_eV": -7.85, "orbital_gap_eV": 7.31, "zero_point_energy_kJ_per_mol": 555.2, "entropy_at_298_K_J_per_mol_K": 481, "strongest_harmonic_infrared_bands_[cm⁻¹,km/mol]": [[349, 112], [650, 170], [1056, 148], [1210, 452], [1222, 106]], "atoms_Å": "Al 0.000 0.000 0.000; O 0.901 -1.333 0.528; H 1.462 -1.830 -0.061; C -0.088 2.864 -1.815; C -0.519 1.511 -2.348; C -2.029 1.358 -2.346; O 0.086 0.472 -1.611; H 1.000 2.946 -1.820; H -0.445 2.995 -0.790; H -0.495 3.673 -2.425; H -0.158 1.409 -3.378; H -2.500 2.118 -2.973; H -2.313 0.375 -2.727; H -2.416 1.465 -1.329; C -1.921 -0.645 2.729; C -1.251 0.689 2.462; C 0.010 0.864 3.287; O -0.971 0.839 1.088; H -1.238 -1.464 2.488; H -2.820 -0.748 2.119; H -2.206 -0.737 3.779; H -1.953 1.491 2.722; H -0.212 0.822 4.355; H 0.726 0.070 3.055; H 0.475 1.828 3.072"}}, {"species": "iPrOH", "name": "isopropanol", "formula": "C3H8O", "smiles": "CC(C)O", "spin": "singlet"}], "run_times": ["search over shapes, conformers and spins, with the learned potential OrbMol-v2, 4 runs (3 to 34 atoms): 13 to 486 s each on 4 vCPUs (AMD EPYC).", "PBE0-D3(BJ) relaxations and vibrations, in the DFT code (34 atoms): 280 s on 16 vCPUs (AMD EPYC).", "single points in four functionals, with PBE0's charges and bond orders, in the DFT code, 2 runs (34 to 37 atoms): 145 to 165 s each on 16 vCPUs (AMD EPYC).", "PBE0-D3(BJ) relaxations and vibrations, in the DFT code, 2 runs (3 to 12 atoms): 7 to 21 s each on 4 vCPUs (AMD EPYC).", "single points in four functionals, with PBE0's charges and bond orders, in the DFT code, 2 runs (3 to 12 atoms): 13 to 40 s each on 4 vCPUs (AMD EPYC).", "PBE0-D3(BJ) relaxations and vibrations, in the DFT code (25 atoms): 290 s on 8 vCPUs (AMD EPYC).", "single points in four functionals, with PBE0's charges and bond orders, in the DFT code (25 atoms): 131 s on 8 vCPUs (AMD EPYC).", "CCSD(T) in a triple-zeta basis, and MP2 in a quadruple-zeta one, in the DFT code, 3 runs (25 to 37 atoms): 28 to 62 s each on one H200.", "CCSD(T) in a triple-zeta basis, and MP2 in a quadruple-zeta one, in the DFT code (3 atoms): 3 s on 4 vCPUs (AMD EPYC).", "CCSD(T) in a triple-zeta basis, and MP2 in a quadruple-zeta one, in the DFT code (12 atoms): 17 s on 8 vCPUs (AMD EPYC).", "search for the saddle point, with the learned potential OrbMol-v2 (37 atoms): 1,612 s on 4 vCPUs (AMD EPYC).", "PBE0-D3(BJ) saddle search and vibrations, in the DFT code (37 atoms): 206 s on 16 vCPUs (AMD EPYC)."]}